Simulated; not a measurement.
{"formula": "C14H36Cd2Cl8N6", "space_group": "P-1", "property": "electric field gradients and quadrupole couplings", "method": {"name": "r²SCAN+rVV10", "program": "dft", "known_error": "In our tests on 74 crystals, 83 quadrupole couplings of various elements lay typically 10% from the measured ones, and within 25% four times in five, though small ones can be far off."}, "notes": ["The gradients are for atoms at rest. Vzz is the tensor's principal value of largest size. A coupling is the size of eQVzz/h, for the isotope's tabulated quadrupole moment Q (Stone, IAEA, INDC(NDS)-0833, 2021). A site's number counts its element's sites in the structure's order.", "Our tests had no ²H, and no ¹⁴N in a molecule. Where water or a CH₃, NH₃ or NH₄ group turns, a measured coupling is an average, and can be far smaller.", "The remaining notes are on the crystal's structure and ground state.", "In a crystal of molecules, the gap in r²SCAN+rVV10 was typically 35 to 45% narrower than by G₀W₀ in our tests."], "values": {"sites": {"N1": {"Vzz_1e21_V_per_m2": 1.9, "asymmetry": 0.8, "isotope": "14N", "quadrupole_coupling_size_MHz": 0.939, "highest_NQR_line_MHz": 0.891}, "N2": {"Vzz_1e21_V_per_m2": -11.7, "asymmetry": 0.05, "isotope": "14N", "quadrupole_coupling_size_MHz": 5.78, "highest_NQR_line_MHz": 4.41}, "N3": {"Vzz_1e21_V_per_m2": 2.15, "asymmetry": 0.8, "isotope": "14N", "quadrupole_coupling_size_MHz": 1.06, "highest_NQR_line_MHz": 1.01}, "H1": {"Vzz_1e21_V_per_m2": 2.6, "asymmetry": 0.04, "isotope": "2H", "quadrupole_coupling_size_MHz": 0.18, "highest_NQR_line_MHz": 0.137}, "H2": {"Vzz_1e21_V_per_m2": 2.81, "asymmetry": 0.09, "isotope": "2H", "quadrupole_coupling_size_MHz": 0.194, "highest_NQR_line_MHz": 0.15}, "H3": {"Vzz_1e21_V_per_m2": 2.69, "asymmetry": 0.07, "isotope": "2H", "quadrupole_coupling_size_MHz": 0.186, "highest_NQR_line_MHz": 0.143}, "H4": {"Vzz_1e21_V_per_m2": 3.01, "asymmetry": 0.05, "isotope": "2H", "quadrupole_coupling_size_MHz": 0.208, "highest_NQR_line_MHz": 0.159}, "H5": {"Vzz_1e21_V_per_m2": 2.71, "asymmetry": 0.06, "isotope": "2H", "quadrupole_coupling_size_MHz": 0.188, "highest_NQR_line_MHz": 0.144}, "H6": {"Vzz_1e21_V_per_m2": 2.53, "asymmetry": 0.08, "isotope": "2H", "quadrupole_coupling_size_MHz": 0.175, "highest_NQR_line_MHz": 0.134}, "H7": {"Vzz_1e21_V_per_m2": 2.63, "asymmetry": 0.07, "isotope": "2H", "quadrupole_coupling_size_MHz": 0.182, "highest_NQR_line_MHz": 0.139}, "H8": {"Vzz_1e21_V_per_m2": 2.66, "asymmetry": 0.08, "isotope": "2H", "quadrupole_coupling_size_MHz": 0.184, "highest_NQR_line_MHz": 0.142}, "H9": {"Vzz_1e21_V_per_m2": 2.57, "asymmetry": 0.09, "isotope": "2H", "quadrupole_coupling_size_MHz": 0.177, "highest_NQR_line_MHz": 0.137}, "H10": {"Vzz_1e21_V_per_m2": 2.68, "asymmetry": 0.06, "isotope": "2H", "quadrupole_coupling_size_MHz": 0.185, "highest_NQR_line_MHz": 0.141}, "H11": {"Vzz_1e21_V_per_m2": 2.61, "asymmetry": 0.08, "isotope": "2H", "quadrupole_coupling_size_MHz": 0.18, "highest_NQR_line_MHz": 0.139}, "H12": {"Vzz_1e21_V_per_m2": 2.66, "asymmetry": 0.06, "isotope": "2H", "quadrupole_coupling_size_MHz": 0.183, "highest_NQR_line_MHz": 0.14}, "H13": {"Vzz_1e21_V_per_m2": 2.62, "asymmetry": 0.06, "isotope": "2H", "quadrupole_coupling_size_MHz": 0.181, "highest_NQR_line_MHz": 0.138}, "H14": {"Vzz_1e21_V_per_m2": 2.61, "asymmetry": 0.04, "isotope": "2H", "quadrupole_coupling_size_MHz": 0.18, "highest_NQR_line_MHz": 0.137}, "H15": {"Vzz_1e21_V_per_m2": 2.62, "asymmetry": 0.09, "isotope": "2H", "quadrupole_coupling_size_MHz": 0.181, "highest_NQR_line_MHz": 0.14}, "H16": {"Vzz_1e21_V_per_m2": 2.65, "asymmetry": 0.06, "isotope": "2H", "quadrupole_coupling_size_MHz": 0.183, "highest_NQR_line_MHz": 0.14}, "H17": {"Vzz_1e21_V_per_m2": 2.97, "asymmetry": 0.06, "isotope": "2H", "quadrupole_coupling_size_MHz": 0.205, "highest_NQR_line_MHz": 0.157}, "H18": {"Vzz_1e21_V_per_m2": 2.72, "asymmetry": 0.07, "isotope": "2H", "quadrupole_coupling_size_MHz": 0.188, "highest_NQR_line_MHz": 0.144}, "Cd": {"Vzz_1e21_V_per_m2": 5.29, "asymmetry": 0.34}, "C1": {"Vzz_1e21_V_per_m2": 2.19, "asymmetry": 0.8}, "C2": {"Vzz_1e21_V_per_m2": 4.12, "asymmetry": 0.18}, "C3": {"Vzz_1e21_V_per_m2": 2.4, "asymmetry": 0.27}, "C4": {"Vzz_1e21_V_per_m2": 4.06, "asymmetry": 0.35}, "C5": {"Vzz_1e21_V_per_m2": 3.98, "asymmetry": 0.41}, "C6": {"Vzz_1e21_V_per_m2": 2.2, "asymmetry": 0.57}, "C7": {"Vzz_1e21_V_per_m2": 4.28, "asymmetry": 0.18}, "Cl1": {"Vzz_1e21_V_per_m2": 8.25, "asymmetry": 0.49, "Vzz_axis": "at 85° to the line to its nearest atom, an H", "isotope": "35Cl", "quadrupole_coupling_size_MHz": 16.3, "highest_NQR_line_MHz": 8.47}, "Cl2": {"Vzz_1e21_V_per_m2": 11.0, "asymmetry": 0.16, "Vzz_axis": "towards a neighbouring Cd", "isotope": "35Cl", "quadrupole_coupling_size_MHz": 21.8, "highest_NQR_line_MHz": 10.9}, "Cl3": {"Vzz_1e21_V_per_m2": 9.39, "asymmetry": 0.06, "Vzz_axis": "towards a neighbouring Cd", "isotope": "35Cl", "quadrupole_coupling_size_MHz": 18.6, "highest_NQR_line_MHz": 9.28}, "Cl4": {"Vzz_1e21_V_per_m2": 11.1, "asymmetry": 0.15, "Vzz_axis": "towards a neighbouring Cd", "isotope": "35Cl", "quadrupole_coupling_size_MHz": 22.0, "highest_NQR_line_MHz": 11.0}}}, "structure": {"cell": {"a": 8.293, "b": 9.305, "c": 9.416, "alpha": 94.39, "beta": 102.26, "gamma": 91.18}, "sites": [["N", "2i", 0.0179, 0.306, 0.2769], ["N", "2i", 0.1513, 0.9256, 0.6538], ["N", "2i", 0.3476, 0.6784, 0.7029], ["H", "2i", 0.0158, 0.0594, 0.7778], ["H", "2i", 0.0195, 0.7032, 0.6262], ["H", "2i", 0.0613, 0.5491, 0.8818], ["H", "2i", 0.1178, 0.3774, 0.2988], ["H", "2i", 0.1019, 0.1661, 0.1244], ["H", "2i", 0.1232, 0.1263, 0.5597], ["H", "2i", 0.1586, 0.9488, 0.8778], ["H", "2i", 0.1585, 0.9741, 0.4458], ["H", "2i", 0.1588, 0.7209, 0.9214], ["H", "2i", 0.1824, 0.1402, 0.3095], ["H", "2i", 0.2179, 0.4831, 0.6945], ["H", "2i", 0.2711, 0.6963, 0.6041], ["H", "2i", 0.3479, 0.5373, 0.8664], ["H", "2i", 0.3712, 0.0457, 0.7641], ["H", "2i", 0.3764, 0.8219, 0.8932], ["H", "2i", 0.3812, 0.9445, 0.6012], ["H", "2i", 0.4479, 0.628, 0.6767], ["H", "2i", 0.4597, 0.1718, 0.1979], ["Cd", "2i", 0.341, 0.6708, 0.2855], ["C", "2i", 0.0683, 0.9523, 0.7754], ["C", "2i", 0.0706, 0.1603, 0.2305], ["C", "2i", 0.0922, 0.0108, 0.5298], ["C", "2i", 0.117, 0.6356, 0.8347], ["C", "2i", 0.2586, 0.574, 0.7752], ["C", "2i", 0.3308, 0.9431, 0.6995], ["C", "2i", 0.4065, 0.821, 0.7861], ["Cl", "2i", 0.0937, 0.6411, 0.3973], ["Cl", "2i", 0.2938, 0.8847, 0.1491], ["Cl", "2i", 0.3063, 0.4415, 0.1278], ["Cl", "2i", 0.4046, 0.3162, 0.5229]], "relaxed_in": "r²SCAN+rVV10", "starting_structure": "a measured one from the Crystallography Open Database"}, "ground_state": {"method": "r²SCAN+rVV10", "program": "dft", "energy_above_hull_meV_per_atom": 138, "magnetic_order": "none"}, "notes_on_the_results": {"notes": ["By Löwdin's projections, Cl2's p orbital along the axis of Vzz holds 1.81 electrons, and the two across it 1.95 each on average; Cl3's p orbital along the axis of Vzz holds 1.83 electrons, and the two across it 1.94 each on average; Cl4's p orbital along the axis of Vzz holds 1.81 electrons, and the two across it 1.95 each on average. These counts move charge from anions to cations, so they compare only between sites with like neighbours, and to about 0.03 electron. In our tests an imbalance of under 0.2 electron followed the gradient poorly."]}, "run_times": {"this_property": ["r²SCAN+rVV10 single point with electric field gradients (66 atoms, 60 k-points): 29 s on 16 vCPUs (AMD EPYC).", "r²SCAN+rVV10 single point (66 atoms, 60 k-points): 49 s on 16 vCPUs (AMD EPYC).", "Together these used 21 vCPU-minutes."]}}